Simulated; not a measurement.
{"formula": "CoIr2", "space_group": "I4/mmm", "property": "optical response and colour of a metal", "method": {"name": "r²SCAN", "program": "dft", "known_error": "In our tests on 21 metals, its reflectance near 633 nm missed the measured one by 4 percentage points in the median, but by 19 to 28 in copper, TiN and AuAl₂, and in an earlier test by 38 in VN."}, "notes": ["The spectrum is that of independent particles, without local fields or spin–orbit coupling. The free electrons' damping isn't calculated, but taken as 0.1 eV. The transitions between bands are smeared by 0.1 eV, and their lifetimes, which would smooth peaks and dips, are left out.", "A reflectance is a flat surface's at normal incidence, and the colour is that of its mirror reflection in daylight. They and ε are means over polarisations. The film is free-standing and has that mean ε, and the sunlight is AM1.5G. The sphere is far smaller than the wavelength, and a value for a range is a mean over photon energy.", "These are the figures of the magnetic order that is given, and can change much with that order. The plasma energy and colour can be far off if the moments are false.", "The lowest plasmon is taken as the first energy at which ε₁ rises through zero with an ε₂ under 2, or under 5 if that zero is sharp.", "The remaining notes are on the crystal's structure and ground state.", "r²SCAN puts the magnetic metals Cr, Fe and Co too low in energy beside many of their compounds, so one that has been made can seem unstable, most of all where that element is among its competing phases.", "r²SCAN can give a metal moments that are too large, or that the real one lacks, and can choose the wrong order."], "structure": {"cell": {"a": 2.692, "c": 10.93}, "sites": [["Co", "2a", 0, 0, 0], ["Ir", "4e", 0, 0, 0.3377]], "relaxed_in": "r²SCAN", "starting_structure": "a calculated one from the Alexandria database"}, "values": {"unscreened_plasma_energy_of_free_electrons_eV": 6.26, "least_unscreened_plasma_energy_over_polarisations_eV": 5.1, "polarisation_of_plasmon_and_onset": "across c", "lowest_plasmon_eV": null, "interband_onset_eV": null, "reflectance_percent": {"450 nm": 71, "550 nm": 74, "633 nm": 75, "650 nm": 75}, "permittivity_at_633_nm": {"ε1": -23, "ε2": 37}, "interband_ε2": {"0.5 eV": 177, "0.75 eV": 132, "1 eV": 85, "1.25 eV": 60, "1.5 eV": 48, "2 eV": 35, "3 eV": 17, "5 eV": 6.6}, "plasmonic_quality_−ε1/ε2_at_633_nm": 0.62, "colour_CIELAB": {"L*": 89, "a*": 0, "b*": 2, "C*": 2}, "sunlight_absorbed_by_an_opaque_piece_percent": 23, "daylight_through_a_10_nm_film_percent": 11, "width_of_hyperbolic_range_eV": 0.0, "absorption_of_a_small_sphere_in_water_um2_per_um3": {"400 to 700 nm": 8.2, "700 to 1350 nm": 2.0}, "mean_interband_ε2_from_800_to_2500_nm": 94}, "ground_state": {"method": "r²SCAN", "program": "dft", "energy_above_hull_meV_per_atom": 49, "magnetic_order": "antiferromagnetic"}, "notes_on_the_results": {"notes": ["The free electrons' plasma energy is 6.26 eV (6.8 across c and 5.1 along c). The plasmon is given for light polarised across c, where the crystal conducts best. That polarisation's ε₁ first rises through zero at 7.94 eV, but with an ε₂ of 3.4 that is too damped to count as a plasmon. With such a loss a zero counts only if its width is under a fifth of its energy, and this one's width is 2.31 eV. That polarisation has no plasmon up to 24 eV.", "For light polarised across c, the ε₂ of the transitions between bands is already over 1 at 0.3 eV, the lowest energy that is looked at, so no onset is given.", "The absorption of a small sphere of it in water has no strong, clear peak between 0.5 and 5 eV, but rises to 63 μm² per μm³ by 5 eV. The sphere's plasmon needs ε₁ near −3.5 and a small ε₂."]}, "run_times": {"this_property": ["r²SCAN single point with independent-particle optics (6 atoms, 1,176 k-points, 588-point k-mesh for the optics, 109 bands, k·p interpolation between the k-points, spin-polarised): 2.3 min on 4 vCPUs (AMD EPYC)."]}}